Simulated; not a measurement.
{"material": "amorphous Ge₄₈Se₃₂Te₂₀", "family": "selector and phase-change alloys", "design": {"base": "Ge", "second": "Te", "second_percent": 20, "third": "Se", "third_percent": 32, "fourth": null, "fourth_percent": 0}, "nominal_atomic_percent": {"Ge": 48.0, "Se": 32.0, "Te": 20.0}, "method": "One cell of this glass, which learned potentials quenched from the melt and DFT then relaxed. One cell's values scatter about the glass's. The melts were cooled under a load, which was chosen to bring six trial glasses near their measured densities. So fast a quench leaves more disorder than a real glass has, and the composition may really crystallise or unmix. VASP then calculated the cells in r²SCAN+rVV10 at one k-point, without spin. A cell counts as relaxed if no force is over 0.15 eV/Å. A learned potential proposes how the ions follow a strain or a field, and directions in which it slides are pinned. That can leave one cell's modulus a fifth too high. The moduli are Voigt's averages, an upper bound. Neighbours are counted within 0.4 Å of the sum of their covalent radii but not across four-membered rings, and their means are over the atoms. The mean bond length averages each kind of bond's median. The formation energy is from the elements' crystals and molecules, whose runs had their own cutoff and k-meshes, with no correction. The electrons' responses are plain r²SCAN's. The spectrum is of independent electrons on a finer mesh, with the empty bands raised by HSE06's shift. Tauc's line is fitted where α is 100,000 to 400,000 per cm. The index is at 1550 nm, from that spectrum alone. The index leaves out the defects' absorption, below the Tauc gap or under 0.25 eV in r²SCAN. A nearly gapless cell's index can be a fifth from the others'.", "check_against_measurements": {"summary": "Against measurements on chalcogenide films and glasses, this method's mean error, and its root-mean-square error in a change, were: density 3% low and 4% (32 cases, and 1 with no value); Young's modulus 14% low and 20% (32 cases); index 7% high and 11% (18 cases); dielectric constant κ 4% high and 24% (8 cases, and 2 with no value); Tauc gap 22% low and 29% (27 cases). Over amorphous materials of all sorts, they were 1% high and 2% for 50 bond lengths, and 1% high and 13% for 53 coordination numbers. Between like materials the Tauc gap did no better than predicting no change. There were too few cases to judge dielectric constant κ. No formation energy or thermal conductivity was compared.", "properties": {"density": {"bar": "met", "least_change_taken_as_resolved": "10%"}, "Young's modulus": {"bar": "missed, with an error in a change of 20%, against a bar of 13% and 44% for predicting no change", "least_change_taken_as_resolved": "22%"}, "refractive index": {"bar": "missed, with an error in a change of 11%, against a bar of 3.5% and 22% for predicting no change", "least_change_taken_as_resolved": "13%"}, "mean bond length": {"bar": "missed, with an error in a change of 2.7% among films, against a bar of 2% and 22% for predicting no change", "least_change_taken_as_resolved": "4%"}, "mean coordination number": {"bar": "missed, with an error in a change of 13% (15% among films), against a bar of 10% and 69% for predicting no change", "least_change_taken_as_resolved": "17%"}}, "failed": {"Tauc gap, between like materials": "an error in a change of 29%, against a bar of 9% and 24% for predicting no change"}}, "atoms_in_the_cell": {"Ge": 48, "Se": 32, "Te": 20}, "density_g_per_cm3": 5.045, "youngs_modulus_gpa": 30.128, "mean_coordination": 2.94, "mean_bond_length_angstrom": 2.549, "formation_energy_ev_per_atom": -0.058, "static_dielectric_constant": 20.622, "refractive_index": 3.944, "tauc_gap_ev": 0.679, "bulk_modulus_gpa": 21.493, "shear_modulus_gpa": 11.895, "electronic_dielectric_constant": 12.603, "hse06_gap_between_levels_at_gamma_ev": 0.813, "failures": [], "structure_from_the_learned_potential": {"cubic_cell_side_angstrom": 14.165, "positions_angstrom": {"Ge": [[13.124, 9.937, 14.029], [12.955, 12.97, 11.98], [11.14, 7.35, 11.845], [4.699, 8.79, 7.759], [0.259, 3.813, 7.128], [6.532, 8.246, 3.527], [2.637, 11.411, 8.109], [6.585, 7.657, 11.345], [7.89, 4.102, 1.276], [9.651, 1.031, 8.648], [6.69, 7.258, 14.038], [1.183, 5.639, 3.578], [5.571, 9.53, 9.958], [1.472, 6.005, 6.568], [4.133, 3.791, 13.582], [9.118, 12.869, 11.828], [11.096, 13.172, 5.493], [3.843, 11.972, 3.468], [3.922, 2.269, 11.374], [3.406, 7.629, 1.527], [8.96, 3.511, 11.045], [14.12, 9.25, 10.601], [4.047, 0.737, 7.823], [14.157, 1.03, 12.214], [11.979, 5.872, 5.316], [10.709, 10.284, 9.935], [10.886, 2.078, 2.902], [6.128, 0.613, 13.223], [0.533, 14.003, 5.596], [0.715, 3.809, 9.699], [5.562, 13.711, 4.685], [12.023, 3.769, 13.906], [0.011, 2.501, 0.202], [3.779, 0.286, 14.032], [10.055, 7.444, 5.632], [8.85, 10.387, 8.221], [8.404, 7.937, 7.58], [5.774, 2.835, 3.566], [9.708, 8.51, 1.745], [9.834, 10.278, 3.569], [2.35, 7.925, 7.844], [12.037, 4.3, 3.304], [3.0, 6.541, 11.716], [8.975, 1.22, 4.546], [8.995, 12.154, 6.464], [10.769, 10.748, 0.206], [6.911, 2.783, 7.292], [0.685, 12.218, 1.779]], "Se": [[4.442, 10.899, 6.617], [10.129, 1.312, 11.109], [8.424, 6.914, 9.788], [1.363, 6.401, 1.376], [1.509, 12.072, 4.252], [13.493, 7.872, 12.825], [3.149, 5.578, 4.878], [14.06, 7.234, 4.991], [11.095, 13.087, 13.484], [8.692, 5.913, 13.989], [6.577, 2.995, 13.545], [8.922, 6.833, 3.599], [9.059, 3.425, 8.422], [5.02, 5.89, 10.665], [12.177, 12.195, 9.801], [6.647, 0.646, 2.802], [3.18, 2.187, 1.092], [11.124, 9.568, 5.504], [11.949, 8.229, 9.539], [7.416, 9.294, 1.134], [1.803, 13.645, 7.905], [0.145, 3.553, 3.824], [13.075, 12.251, 6.346], [0.108, 9.824, 1.921], [2.406, 0.293, 11.938], [1.43, 7.187, 9.941], [12.108, 5.635, 1.309], [7.086, 11.32, 9.529], [13.8, 1.675, 9.967], [0.403, 11.479, 12.851], [7.826, 3.425, 5.06], [12.227, 4.838, 7.397]], "Te": [[9.861, 2.364, 0.468], [7.254, 14.113, 7.088], [3.442, 12.017, 0.785], [11.593, 4.644, 11.406], [3.302, 3.134, 8.97], [1.346, 4.522, 12.308], [3.779, 1.554, 5.233], [0.671, 9.849, 7.441], [7.576, 12.886, 14.05], [10.881, 12.59, 2.945], [13.091, 0.814, 2.072], [11.299, 1.483, 6.229], [3.353, 8.654, 13.279], [3.434, 10.907, 10.576], [5.374, 5.974, 2.033], [6.148, 7.122, 6.414], [9.395, 9.972, 12.192], [5.944, 0.717, 10.653], [3.672, 9.233, 3.61], [7.5, 11.003, 4.621]]}}, "structure_relaxed_by_dft": {"cubic_cell_side_angstrom": 14.126, "positions_angstrom": {"Ge": [[13.057, 9.952, 13.991], [12.795, 13.006, 11.898], [11.143, 7.376, 11.917], [4.686, 8.818, 7.716], [0.243, 3.832, 7.154], [6.368, 8.129, 3.474], [2.691, 11.492, 8.103], [6.689, 7.62, 11.291], [7.793, 4.069, 1.365], [9.745, 0.876, 8.833], [6.489, 7.156, 13.942], [1.158, 5.624, 3.573], [5.589, 9.469, 9.913], [1.4, 6.038, 6.589], [4.163, 3.747, 13.705], [8.934, 12.826, 11.81], [11.086, 13.098, 5.456], [4.124, 11.969, 3.143], [3.929, 2.341, 11.373], [3.35, 7.558, 1.473], [9.049, 3.501, 11.091], [0.066, 9.205, 10.658], [4.055, 0.8, 7.774], [14.039, 1.077, 12.227], [11.888, 5.811, 5.346], [10.687, 10.266, 9.826], [10.859, 2.058, 2.971], [6.051, 0.538, 13.187], [0.541, 14.025, 5.39], [0.801, 3.784, 9.654], [5.588, 13.766, 4.731], [11.949, 3.782, 13.946], [14.125, 2.496, 0.336], [3.692, 0.249, 13.926], [9.994, 7.4, 5.56], [8.864, 10.311, 8.08], [8.426, 7.861, 7.528], [5.996, 2.954, 3.654], [9.569, 8.365, 1.689], [9.678, 10.228, 3.468], [2.333, 7.958, 7.851], [11.975, 4.294, 3.327], [3.055, 6.43, 11.679], [8.995, 1.167, 4.624], [8.935, 12.136, 6.413], [10.665, 10.64, 0.145], [6.995, 2.758, 7.394], [0.713, 12.295, 1.768]], "Se": [[4.415, 10.931, 6.545], [10.312, 1.371, 11.222], [8.533, 6.848, 9.681], [1.263, 6.396, 1.383], [1.809, 12.194, 4.092], [13.487, 7.834, 12.869], [3.11, 5.623, 4.886], [13.954, 7.198, 4.981], [10.979, 12.999, 13.466], [8.536, 5.83, 13.953], [6.548, 2.907, 13.558], [8.801, 6.731, 3.587], [9.15, 3.297, 8.512], [5.093, 5.796, 10.669], [12.046, 12.259, 9.681], [6.86, 0.731, 2.904], [3.183, 2.062, 1.194], [11.078, 9.501, 5.346], [11.99, 8.224, 9.601], [7.262, 9.183, 1.125], [1.808, 13.695, 7.814], [0.15, 3.515, 3.719], [13.171, 12.058, 5.777], [0.054, 9.922, 1.956], [2.355, 0.357, 11.847], [1.459, 7.093, 9.928], [11.978, 5.664, 1.36], [7.11, 11.249, 9.433], [13.76, 1.724, 9.957], [0.305, 11.498, 12.72], [7.985, 3.441, 5.214], [12.177, 4.857, 7.467]], "Te": [[9.803, 2.353, 0.578], [7.198, 14.031, 7.141], [3.287, 11.9, 0.544], [11.662, 4.751, 11.441], [3.369, 3.199, 8.932], [1.322, 4.513, 12.243], [3.858, 1.778, 5.226], [0.677, 9.922, 7.557], [7.367, 12.658, 14.004], [10.647, 12.589, 2.892], [13.018, 0.728, 2.122], [11.41, 1.383, 6.373], [3.223, 8.572, 13.185], [3.545, 11.019, 10.569], [5.243, 5.833, 2.08], [6.125, 7.065, 6.447], [9.263, 10.03, 12.035], [5.958, 0.768, 10.609], [3.572, 9.272, 3.431], [7.401, 10.96, 4.612]]}}, "run_times": ["melt and quench on a learned NEP in LAMMPS, and an anneal on PET-MAD-S 1.6, 6 runs (100 atoms): 723 to 1,436 s each on 4 vCPUs (AMD EPYC, Intel Xeon).", "r²SCAN+rVV10 relaxation in VASP, 6 runs (100 atoms): 403 to 737 s each on 16 vCPUs (AMD EPYC, Intel Xeon).", "r²SCAN response to a field in VASP, 3 runs (100 atoms): 1,287 to 2,384 s each on 16 vCPUs (AMD EPYC, Intel Xeon).", "r²SCAN+rVV10 force constants in VASP, 3 runs (100 atoms): 403 to 696 s each on 16 vCPUs (AMD EPYC).", "r²SCAN+rVV10 elastic constants in VASP, 6 runs (100 atoms): 512 to 1,371 s each on 16 vCPUs (AMD EPYC, Intel Xeon).", "HSE06 levels in VASP, 4 runs (100 atoms): 160 to 201 s each on 16 vCPUs (AMD EPYC, Intel Xeon).", "r²SCAN optical spectrum in VASP, 4 runs (100 atoms): 349 to 595 s each on 16 vCPUs (AMD EPYC, Intel Xeon).", "r²SCAN response to a field in VASP, with no result: 128 s on 16 vCPUs (Intel Xeon)."]}